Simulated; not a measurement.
{"step": "SiH3N(CH3)2* → N(CH3)2* + SiH3*", "covered_by": "iPr-amd*, 2 in the cell, or 1.3 a nm²", "abbreviations": {"iPr-amd": "N,N'-diisopropylacetamidinate, C8H17N2"}, "face": "NiSi(111)", "about": "Part of a network of reactions for the thermal atomic layer deposition of NiSi on itself. The slab was cut from the crystal at rev-vdW-DF2's lattice (a = 5.156, b = 3.364, c = 5.600 Å), and is 8.2 Å thick, with its lowest 57% of atoms held and Ni and Si outermost. In rev-vdW-DF2 it had the lowest surface energy, by only 1 to 3%, of 39 endings of 9 low-index faces that aren't polar, each in its smallest cell, at chemical potentials midway between those of the film's equilibria with its two neighbouring solids. In rev-vdW-DF2's tests of this slab with Cl, CO and an adatom, a finer k-mesh than the energies' moved an energy of adsorption by up to 0.01 eV (0.8%), a wider cell (where the site was the same) by 0.009 eV (0.7%), and more held layers by 0.03 eV (2.3%), where the percentages are of those energies' mean size.", "method": "Plane-wave PAW DFT in our DFT code. rev-vdW-DF2 made the structures and vibrations, from starts that learned potentials proposed, and r²SCAN+rVV10, optB88-vdW and RPBE are single points on those structures. optB88-vdW is close kin to rev-vdW-DF2, so their agreement shows little. RPBE has no dispersion, so it binds large fragments too weakly, to the slab and to each other. A star marks what is adsorbed. Energies are electronic, with no zero-point energy unless they say so. PET-MAD ran with D3 dispersion. The slab is Ni56Si64, with its lowest 68 atoms held, in a cell of 1.54 nm² by 27.5 Å, with a dipole correction. Its k-mesh is 2×2 shifted for structures and 3×3 shifted for energies, which are extrapolated from a Gaussian smearing of 0.2 eV. Each energy had a search for lower electronic states. rev-vdW-DF2's also tested for a magnet, and the other methods have spin only where it found one. In a bond or a structure the slab's atoms are marked (s) and the layer's (l), and z is from the slab's highest atom under the layer alone. Atoms count as bonded within 1.22 times the sum of their covalent radii plus 0.1 Å, and hollows of different stacking aren't told apart. Wavenumbers are with the slab held still, so by the reduced mass the stretch of a bond to one of its atoms is too low, by up to about half where that atom is much the lighter. The layer is held still too, so the stretch of a heavy atom's bond to one of its light atoms can be several times too low. The layer's copies are spectators, and whatever the equation names is added to them. Every structure has that same count, which stay whole on the slab but are arranged anew, and its energy is taken against the layer alone, as its own search arranged it, which needn't be the lowest way. What is added can squeeze the spectators into the rest of a small cell, which can cost more than on a wide face at this coverage. Only a metal atom that is added, bare or in a complex, may bond to spectators, and not if one of its ligands is their like. Any other bond to one counts as another species, and so as another step. Whether such a layer would form, or last at a process's temperature, isn't tested here. Each reactant and product is at its lowest found, in a cell of its own with the whole layer. But SiH3N(CH3)2* was sought by landing the free molecule, so a lower form may lie behind a barrier. A path may pass through such a form, and the values still count from the given one.", "the_layer_alone_in_rev-vdW-DF2": {"copies_by_their_bonds": {"N to 1 Ni; N to 1 Si": 2}}, "search": "The learned potential PET-MAD began 18 scans and 40 guesses with the bonds half made, tried tops in 112 further arrangements of the spectators, and refined the lowest. DFT tried 3 of its lowest paths, and a lower one may exist. Moves between sites, of the spectators too, are taken to be faster than the step.", "known_errors": ["Against 15 barriers of small molecules on Ru, Rh, Ir and NiAl, derived from measurements (three are those of functionals that match molecular beams, one of them RPBE), the mean absolute error was 0.41 eV (46% of the mean size) in rev-vdW-DF2, 0.50 (55%) in r²SCAN+rVV10, 0.35 (39%) in optB88-vdW and 0.16 (18%) in RPBE. On average rev-vdW-DF2 put the 7 from the gas 0.56 eV (77%) too low, the 5 splittings on the surface 0.29 eV (31%) too low and the 3 recombinations 0.28 eV (22%) too high. In rev-vdW-DF2, 29 differences between them of over 0.2 eV (0.87 on average) were 58% off, and 86% had the right sign. So rev-vdW-DF2 missed our pass mark (0.2 eV and 25%, with differences under 50% off and 85% right in sign). RPBE met it. Trends between faces are barely tested. No measured case had a halogen, a precursor or a large ligand, or was on Mo or a silicide.", "That check is of clean faces. Among spectators only two values were checked, water's binding among O on Ru and CO's barrier to burning among O on Rh (with 0.44 of a layer, against the measured 0.5), and the mean absolute error was 0.18 eV (20% of the mean size) in rev-vdW-DF2, 0.33 (37%) in r²SCAN+rVV10, 0.18 (21%) in optB88-vdW and 0.27 (30%) in RPBE. These are too few for a pass.", "A lower arrangement may exist. A fragment that is no step's reactant has seldom had such a start.", "Of 161 random states and tops on covered faces, a search twice as long from another seed found one lower by over 0.1 eV for 29 (18%), by 1.12 eV at most, and only a higher one for 25. It found one for 1 of the 2 that had none.", "In 14 random cases with no spin in the narrower cells, VASP's r²SCAN+rVV10 gave the saddles' heights over their two ends within 0.008 eV of this program's on average (1.0% of their mean size), and 0.04 eV at worst."], "outcome": "On the lowest proposed path DFT couldn't converge this step's saddle, so the barrier is only an estimate, which may be too high or too low. The top is no stationary point: DFT relaxed it with its reacting coordinates held where PET-MAD's path was highest, and with springs on any other bond within the adsorbate that was about to part. ", "top_above_the_reactants_eV": {"clean": {"r²SCAN+rVV10": -0.22, "optB88-vdW": -0.04, "RPBE": -0.11}}, "top_above_the_free_molecule_eV": {"clean": {"rev-vdW-DF2": -1.34, "r²SCAN+rVV10": -1.62, "optB88-vdW": -1.28, "RPBE": -0.19}}, "entrance": "PET-MAD pressed the molecule through the layer onto the slab and lifted it off in several ways, and DFT relaxed only the highest point of the lowest one or two, with the height of its centre held and springs that keep its bonds from stretching far, which can raise it. A point whose layer then moved by over 0.8 Å is passed over, so the easiest way in may be lower. It lay 3.5 Å from the slab, and at -0.39 eV against the free molecule in rev-vdW-DF2. So no clear barrier over the gas was seen, but the potential may hide one further in. The layer moved by up to 0.5 Å in that relaxation, so a point further in may lie higher.", "in_rev-vdW-DF2": {"apart": {"SiH3N(CH3)2*": "N to 1 Si", "SiH3*": "Si to 1 Si"}, "at_the_top": {"bonds_to_the_slab_Å": {"N5–Si(s)": [1.9], "Si10–Ni(s)": [2.4], "Si10–Si(s)": [2.81]}, "own_bonds_Å": {"C1–N5": 1.47, "N5–C6": 1.48, "N5–Si10": 2.07, "Si10–H11": 1.52, "Si10–H12": 1.5, "Si10–H13": 1.5}, "bader_charge_e": -0.54, "bader_charges_e": {"C1": 0.3, "N5": -1.44, "C6": 0.29, "Si10": 2.22}, "work_function_eV": {"the_layer_alone": 3.34, "with_it": 3.09}, "wavenumbers_cm-1": "220i 90 112 125 197 225 246 259 280 306 345 383 472 517 609 818 887 949 1016 1036 1067 1107 1131 1200 1373 1396 1407 1413 1426 1432 1951 2074 2082 2889 2900 2954 2962 2995 3018", "to_the_nearest_spectators_Å": ["H11–H(l) 2.08", "H9–H(l) 2.11"], "structure_Å": "C1 0.00 0.00 2.30; H2 -0.04 0.02 3.40; H3 -1.03 -0.03 1.91; H4 0.48 0.92 1.93; N5 0.75 -1.19 1.86; C6 2.06 -1.18 2.54; H7 2.57 -0.22 2.34; H8 1.91 -1.30 3.63; H9 2.70 -1.98 2.16; Si10 -0.32 -2.93 2.22; H11 -0.93 -4.32 2.09; H12 0.69 -3.24 3.30; H13 -1.45 -2.16 2.84; Si(s) 0.84 -1.63 0.02; Ni(s) -0.41 -3.56 -0.09; H(l) -1.59 -6.22 2.60; H(l) 2.65 -4.07 2.43"}}, "notes": ["Some of the clean face's values are from a cell of another width.", "Where a top lies below the reactants or the products, the barrier is only the rise to the higher of those.", "In RPBE the reactant lies above the free molecule at this structure, so barriers and rates from that state mean little there."], "doubts": ["Some of these results are doubtful; see the notes after them."], "notes_on_the_results": {"doubts": ["In rev-vdW-DF2 2 of 5 starts of SiH3N(CH3)2* didn't stay as they were. The lowest of those became SiH2N(CH3)2* + H*, 0.58 eV below the given state, which may be short-lived.", "In rev-vdW-DF2 1 of 5 starts of SiH3N(CH3)2* on the clean face didn't stay as they were. The lowest of those became SiH2N(CH3)2* + H*, 0.48 eV below the given state, which may be short-lived.", "On PET-MAD 13 of 112 starts of SiH3N(CH3)2* on the clean face broke up, so it may split as it lands. Its state is only the lowest that stayed whole."]}, "run_times": ["a search for a fragment's layers with the learned potential PET-MAD (228 atoms): 4,192 s on 16 vCPUs (AMD EPYC).", "anneals by molecular dynamics, and relaxations with a learned potential, and not DFT (174 atoms): 88 s on one shared H100.", "relaxations with a learned potential, and not DFT (174 atoms): 2 s on one shared H100.", "rev-vdW-DF2 relaxation of a slab in our DFT code, 4 runs (174 atoms): 318 to 653 s each on 16 vCPUs (AMD EPYC).", "rev-vdW-DF2 single point on a slab in our DFT code, with a search for lower electronic states, 3 runs (174 to 187 atoms): 90 to 1,047 s each on 16 vCPUs (AMD EPYC, Intel Xeon).", "a search for a fragment's poses with the learned potential PET-MAD (133 atoms): 1,913 s on 16 vCPUs (Intel Xeon).", "a search for a step's saddles with the learned potential PET-MAD, 2 runs (133 to 187 atoms): 3,752 to 8,733 s each on 16 vCPUs (AMD EPYC, Intel Xeon).", "a search for a fragment's poses among spectators with the learned potential PET-MAD (187 atoms): 2,046 s on 16 vCPUs (AMD EPYC).", "rev-vdW-DF2 search for a saddle and its ends in our DFT code, with the learned potential PET-MAD choosing the steps (187 atoms): 7,622 s on 16 vCPUs (Intel Xeon).", "r²SCAN+rVV10 single point on a slab in our DFT code, with a search for lower electronic states, 2 runs (174 to 187 atoms): 296 to 541 s each on 16 vCPUs (AMD EPYC).", "optB88-vdW single point on a slab in our DFT code, with a search for lower electronic states, 2 runs (174 to 187 atoms): 103 to 154 s each on 16 vCPUs (AMD EPYC).", "RPBE single point on a slab in our DFT code, with a search for lower electronic states, 2 runs (174 to 187 atoms): 78 to 115 s each on 16 vCPUs (AMD EPYC).", "rev-vdW-DF2 force constants of an adsorbate by finite differences in our DFT code, 3 runs (187 atoms): 764 to 1,660 s each on 16 vCPUs (AMD EPYC)."]}